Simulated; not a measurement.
{"formula": "Ba2Si", "space_group": "Pnma", "property": "elastic stiffness", "method": {"name": "r²SCAN, from the stresses under strains of about 1% with the atoms relaxed, at 0 K", "program": "dft", "known_error": "In our tests of r²SCAN on semiconductors and insulators without moments, the bulk modulus was typically 6% from the measured one (167 crystals), and the shear modulus 4%, mostly too high (57)."}, "notes": ["The constants are the independent ones, in Voigt's notation, with x along a and y in the plane of a and b.", "The first three moduli are a polycrystal's, as Hill's means of Reuss's and Voigt's bounds, and they give the sound speeds and the Debye temperature. The hydrostatic bulk modulus is a single crystal's, in the limit of zero pressure. The minimum conductivity is Cahill's estimate of what vibrations alone would carry in the same solid fully disordered, at high temperature, and isn't the crystal's.", "An elastically stable crystal can still have unstable vibrations."], "caution": "The crystal's structure or ground state is in some doubt; see the notes after the results.", "structure": {"cell": {"a": 8.465, "b": 5.411, "c": 10.121}, "sites": [["Ba", "4c", 0.0189, 0.25, 0.1715], ["Ba", "4c", 0.1464, 0.25, 0.5835], ["Si", "4c", 0.2492, 0.25, 0.9003]], "relaxed_in": "r²SCAN", "starting_structure": "a calculated one from the Materials Project"}, "values": {"bulk_modulus_GPa": 24.2, "shear_modulus_GPa": 12.8, "young_modulus_GPa": 32.6, "poisson_ratio": 0.28, "elastically_stable": true, "elastic_constants_GPa": {"C11": 33.7, "C12": 15.1, "C13": 18.6, "C22": 41.5, "C23": 16.4, "C33": 43.9, "C44": 10.3, "C55": 14.1, "C66": 18.4}, "density_g_per_cm3": 4.34, "hydrostatic_bulk_modulus_GPa": 24.0, "bulk_modulus_bounds_GPa": [24.0, 24.4], "shear_modulus_bounds_GPa": [12.4, 13.2], "universal_anisotropy_index": 0.31, "bulk_over_shear_modulus": 1.89, "young_moduli_along_x_y_z_GPa": [23.9, 32.8, 31.8], "linear_compressibilities_along_x_y_z_per_TPa": [18.0, 13.6, 10.1], "longitudinal_sound_speed_km_per_s": 3.08, "transverse_sound_speed_km_per_s": 1.72, "mean_sound_speed_km_per_s": 1.91, "debye_temperature_K": 168, "minimum_lattice_thermal_conductivity_W_per_m_K": 0.32}, "ground_state": {"method": "r²SCAN", "program": "dft", "energy_above_hull_meV_per_atom": 0, "magnetic_order": "none"}, "notes_on_the_results": {"notes": ["The remaining notes are on the crystal's structure and ground state.", "In r²SCAN, a gap as narrow as this crystal's is often half the real one, or less."]}, "run_times": {"this_property": ["r²SCAN relaxation in a fixed cell for the elastic constants, 6 runs (12 atoms, 462 k-points): from 57 s to 2.0 min (both of those: 5 steps) on 16 vCPUs (AMD EPYC), summing to 8.1 min."]}}